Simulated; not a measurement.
{"material": "amorphous SiO₂/largely crystalline HfO₂ with an oxide layer of 75% Pa and 25% V", "family": "dipole layers between amorphous silica and largely crystalline hafnia", "design": {"dopant": "V", "codopant": "Pa", "share": 75}, "added_cations_1e14_per_cm2": {"Pa": 5.44, "V": 1.81}, "method": "Learned potentials made this structure. NEP89 quenched the two films, and PET-MAD relaxed them, and then, with every mass set to 25 u, melted the middle of the stack at 5000 K, held it at 3200 K for 4.5 ps, cooled it to 1400 K in 9 ps and then to 100 K, and relaxed it. r²SCAN at 500 eV (PAW, Γ point, dipole correction) then relaxed it for up to 12 steps, towards 0.12 eV/Å. Atoms tagged 0 stayed where the potentials put them, and those tagged 2 moved as one body. The undoped stacks' and crystalline oxides' values were calculated beforehand in the DFT code, with the same PAW files. A threshold shift is the vacuum step of a blank, which is the same stack with a layer of HfO₂, less this stack's.", "check_against_measurements": "This method missed its check: for six elements, differences between mean shifts were 0.32 V off, where 0.25 was allowed and predicting no change gives 0.44. That supports a large change's direction, and not its size. The other quantities are unchecked. No measured shift was compared for Pa. No measured shift was compared for V.", "limits": "There is no silicon channel, gate metal or fixed charge, and the layer was put at the interface by hand. The potentials have no explicit long-range electrostatics. PET-MAD's energies favour large dipoles more than r²SCAN's do, so it probably exaggerates differences between layers. The slab's free faces can set its gap. The melt's height is fixed by an assumed volume for each oxide, which the added thickness mostly repeats.", "note": "This is one small glass. Its step scatters from glass to glass by 0.6 to 1.2 V, depending on the layer, so only the mean of many is a prediction. A state's shares are as the DFT code divides it among the atoms, and another division would give other shares.", "zero_of_the_shifts": "The blank only adds HfO₂ to HfO₂, which should shift nothing, yet its vacuum step lies 0.26 ± 0.05 V from that of the stack with no layer, for an unknown cause. So the zero of these shifts is unsure by about that much, and those from the blank were mostly more negative than the measured ones.", "threshold_shift_of_all_cells_V": {"mean": -0.267, "standard_error": 0.06, "cells": 127, "mean_from_the_stack_with_no_layer": -0.001}, "r2SCAN": {"vacuum_step_hafnia_less_silica_eV": -1.353, "slab_gap_eV": 1.988, "highest_filled_state_shares": {"O": 0.94, "Si": 0.0, "Hf": 0.05, "V": 0.0, "Pa": 0.0}, "lowest_empty_state_shares": {"O": 0.25, "Si": 0.01, "Hf": 0.0, "V": 0.61, "Pa": 0.13}, "threshold_shift_V": -0.206, "largest_force_left_eV_per_angstrom": 0.101, "dopants": {"Pa": {"effective_coordination_number": 5.02, "oxygen_bond_angstrom": 2.162, "share_of_its_oxygens_on_Si": 0.43, "share_of_its_oxygens_on_Hf": 0.39}, "V": {"effective_coordination_number": 3.86, "oxygen_bond_angstrom": 1.703, "share_of_its_oxygens_on_Si": 0.43, "share_of_its_oxygens_on_Hf": 0.0}}, "Si_O_Si_bridges": 37, "oxygens_on_one_Si": 22, "O_O_bonds": 0}, "structure_from_the_learned_potentials": {"cell_angstrom": [10.5, 10.5, 30.0], "elements": "O O Si O O O O Si Si O O Si O O O Si O O Si Si Si O O Si O O O Si O O Si Si O O O O O Si Si O O O Si Si O O Si O O Si O O O O O O O O O Si O Si Si O O O O Si Si O O Si O Hf O Hf O Hf Hf O O Hf Hf O O O O Hf O O O O O O O Hf O Hf O Hf O Hf O O Hf O O Hf O O O Hf O Hf O O O O O Hf O O O Hf O O O O Hf Hf O Hf Hf Hf O O O Hf O O O O O Hf O O V Pa O V Pa Pa Pa O Pa O O O O O Pa O O O O O O O O O O O", "tags": "0111010001010011100100100000110011000100101011101110101000011010111101111122111211212222112221121111121221112222222211111211121212211212222112221111111111111111111111111111", "positions_angstrom": [[2.293, 9.936, 7.296], [7.794, 0.562, 10.171], [0.562, 5.882, 17.313], [2.98, 4.935, 11.282], [10.026, 10.475, 7.501], [2.905, 7.528, 17.743], [7.614, 9.796, 6.192], [3.198, 8.731, 6.702], [0.568, 2.601, 8.769], [3.135, 1.053, 12.231], [9.346, 1.275, 5.404], [2.718, 0.385, 13.644], [1.461, 1.271, 8.777], [9.196, 4.045, 5.536], [5.576, 2.111, 12.518], [6.505, 6.675, 9.809], [8.578, 2.65, 17.363], [6.15, 9.936, 8.348], [1.002, 10.329, 8.196], [6.312, 5.791, 12.465], [3.392, 6.002, 7.578], [3.493, 7.612, 7.854], [9.404, 5.806, 12.053], [0.441, 7.893, 5.901], [5.853, 1.203, 6.386], [0.282, 7.858, 7.543], [1.754, 5.787, 7.644], [6.083, 5.442, 6.843], [8.08, 7.161, 10.018], [5.078, 0.401, 10.586], [0.398, 6.431, 8.353], [9.341, 2.633, 6.325], [6.428, 5.439, 10.892], [3.919, 2.75, 10.388], [2.081, 8.043, 5.63], [0.166, 2.857, 7.227], [4.703, 9.292, 6.22], [3.092, 4.047, 9.902], [6.062, 10.117, 6.732], [10.09, 9.16, 5.32], [9.955, 4.768, 16.869], [6.029, 2.026, 8.847], [2.559, 5.204, 12.878], [9.2, 10.286, 6.096], [0.704, 9.379, 9.442], [1.564, 3.711, 9.414], [0.464, 9.48, 11.016], [9.614, 5.577, 7.758], [10.2, 0.388, 11.388], [4.446, 1.656, 11.471], [9.758, 2.391, 9.734], [6.267, 6.156, 8.286], [9.931, 8.335, 11.509], [4.55, 5.86, 6.377], [1.979, 9.22, 11.537], [10.116, 6.56, 5.39], [7.469, 5.895, 6.07], [5.995, 3.833, 6.847], [8.076, 2.392, 7.305], [6.299, 0.564, 9.524], [8.498, 4.0, 14.766], [9.087, 5.544, 6.181], [9.033, 1.425, 10.84], [3.85, 4.76, 8.548], [2.447, 6.84, 12.848], [7.431, 6.993, 12.928], [5.317, 7.694, 10.283], [9.457, 6.91, 10.888], [6.465, 2.39, 7.329], [8.424, 2.256, 12.086], [0.232, 6.499, 9.924], [6.966, 7.403, 16.232], [6.412, 4.626, 21.053], [8.432, 0.674, 20.613], [4.668, 0.605, 22.67], [8.16, 1.866, 24.249], [8.849, 2.457, 20.115], [1.357, 5.936, 20.606], [2.979, 3.064, 19.039], [6.406, 3.018, 24.678], [4.137, 4.809, 18.598], [6.639, 8.677, 19.276], [9.906, 4.452, 23.147], [6.474, 4.51, 13.362], [4.668, 5.854, 22.665], [9.913, 0.576, 24.623], [1.157, 0.61, 22.666], [4.662, 7.114, 24.246], [6.585, 1.253, 15.172], [1.06, 5.211, 18.728], [9.916, 8.267, 24.676], [8.164, 8.582, 22.863], [4.665, 8.581, 22.858], [4.728, 9.276, 19.171], [8.08, 4.956, 18.652], [4.661, 1.866, 24.249], [3.52, 1.108, 18.546], [4.635, 5.488, 20.407], [10.481, 7.367, 17.555], [7.695, 4.598, 16.61], [6.405, 8.379, 15.028], [1.158, 1.867, 24.248], [1.733, 5.813, 16.176], [1.157, 3.334, 22.857], [1.159, 7.117, 24.243], [3.004, 9.991, 21.002], [8.608, 9.551, 13.578], [7.188, 2.658, 13.576], [6.417, 0.576, 24.621], [4.66, 3.328, 22.854], [2.91, 5.825, 24.608], [9.913, 9.704, 23.15], [8.156, 5.86, 22.666], [2.909, 4.447, 23.144], [8.158, 3.333, 22.859], [1.152, 5.858, 22.663], [6.543, 10.21, 20.797], [2.805, 4.487, 20.953], [8.444, 7.718, 19.861], [10.121, 8.808, 19.022], [1.275, 9.646, 18.393], [2.91, 8.264, 24.674], [9.802, 9.957, 15.978], [4.559, 0.561, 20.386], [4.408, 2.5, 20.351], [6.411, 5.825, 24.622], [9.893, 4.956, 20.778], [6.41, 8.266, 24.68], [2.731, 8.69, 19.408], [6.416, 9.7, 23.152], [8.168, 0.609, 22.668], [9.871, 3.616, 18.891], [7.941, 5.833, 20.43], [6.409, 4.451, 23.149], [3.334, 9.376, 13.813], [9.908, 3.018, 24.676], [2.91, 0.575, 24.617], [8.162, 7.114, 24.25], [2.909, 3.016, 24.674], [6.067, 6.91, 19.957], [6.181, 0.904, 17.888], [1.162, 8.584, 22.852], [9.907, 5.826, 24.618], [2.913, 9.7, 23.149], [8.245, 6.525, 15.732], [5.883, 3.653, 16.231], [7.122, 8.619, 13.463], [4.072, 4.988, 16.135], [0.319, 7.393, 14.57], [9.899, 10.494, 14.398], [7.925, 0.764, 16.759], [9.93, 5.671, 14.175], [4.426, 1.217, 16.547], [1.089, 0.193, 13.914], [3.822, 8.174, 11.912], [5.977, 9.32, 12.558], [1.09, 4.637, 13.312], [9.866, 9.915, 20.951], [3.662, 9.776, 16.434], [4.98, 6.651, 12.773], [2.388, 8.156, 15.888], [3.966, 6.977, 15.347], [3.283, 1.373, 14.79], [8.525, 10.264, 18.742], [6.1, 6.149, 16.782], [1.044, 2.649, 19.13], [7.174, 8.558, 17.347], [3.203, 6.96, 20.464], [3.214, 3.12, 16.931], [3.543, 4.633, 14.063], [0.879, 7.795, 20.186], [9.118, 1.431, 14.618]]}, "structure_after_r2SCAN": {"cell_angstrom": [10.5, 10.5, 30.0], "elements": "O O Si O O O O Si Si O O Si O O O Si O O Si Si Si O O Si O O O Si O O Si Si O O O O O Si Si O O O Si Si O O Si O O Si O O O O O O O O O Si O Si Si O O O O Si Si O O Si O Hf O Hf O Hf Hf O O Hf Hf O O O O Hf O O O O O O O Hf O Hf O Hf O Hf O O Hf O O Hf O O O Hf O Hf O O O O O Hf O O O Hf O O O O Hf Hf O Hf Hf Hf O O O Hf O O O O O Hf O O V Pa O V Pa Pa Pa O Pa O O O O O Pa O O O O O O O O O O O", "tags": "0111010001010011100100100000110011000100101011101110101000011010111101111122111211212222112221121111121221112222222211111211121212211212222112221111111111111111111111111111", "positions_angstrom": [[2.293, 9.936, 7.296], [7.805, 0.559, 10.172], [0.766, 6.073, 17.159], [3.076, 4.873, 11.264], [10.026, 10.475, 7.501], [3.257, 7.734, 17.659], [7.614, 9.796, 6.192], [3.198, 8.731, 6.702], [0.568, 2.601, 8.769], [3.151, 1.134, 12.174], [9.346, 1.275, 5.404], [2.774, 0.497, 13.602], [1.461, 1.271, 8.777], [9.196, 4.045, 5.536], [5.59, 2.218, 12.437], [6.536, 6.729, 9.772], [8.755, 2.897, 17.279], [6.15, 9.936, 8.348], [1.002, 10.329, 8.196], [6.365, 5.915, 12.422], [3.392, 6.002, 7.578], [3.493, 7.612, 7.854], [9.422, 5.802, 11.978], [0.441, 7.893, 5.901], [5.853, 1.203, 6.386], [0.282, 7.858, 7.543], [1.754, 5.787, 7.644], [6.083, 5.442, 6.843], [8.114, 7.21, 9.963], [5.086, 0.401, 10.582], [0.398, 6.431, 8.353], [9.341, 2.633, 6.325], [6.455, 5.509, 10.867], [3.922, 2.713, 10.271], [2.081, 8.043, 5.63], [0.166, 2.857, 7.227], [4.703, 9.292, 6.22], [3.096, 4.031, 9.866], [6.062, 10.117, 6.732], [10.09, 9.16, 5.32], [10.185, 4.991, 16.622], [6.029, 2.026, 8.847], [2.674, 5.277, 12.815], [9.2, 10.286, 6.096], [0.715, 9.378, 9.441], [1.558, 3.719, 9.413], [0.484, 9.511, 11.014], [9.614, 5.577, 7.758], [10.209, 0.412, 11.391], [4.47, 1.704, 11.405], [9.754, 2.396, 9.72], [6.267, 6.156, 8.286], [9.955, 8.35, 11.497], [4.55, 5.86, 6.377], [2.001, 9.3, 11.542], [10.116, 6.56, 5.39], [7.469, 5.895, 6.07], [5.995, 3.833, 6.847], [8.076, 2.392, 7.305], [6.315, 0.566, 9.516], [8.57, 4.138, 14.669], [9.087, 5.544, 6.181], [9.039, 1.437, 10.825], [3.85, 4.76, 8.548], [2.569, 6.908, 12.615], [7.532, 7.085, 12.843], [5.362, 7.769, 10.24], [9.477, 6.938, 10.845], [6.465, 2.39, 7.329], [8.43, 2.286, 12.06], [0.27, 6.522, 9.917], [7.145, 7.606, 16.12], [6.665, 4.948, 20.865], [8.71, 0.935, 20.449], [4.94, 0.912, 22.484], [8.432, 2.174, 24.063], [9.093, 2.74, 20.024], [1.595, 6.238, 20.441], [3.186, 3.346, 18.942], [6.678, 3.325, 24.492], [4.328, 5.099, 18.45], [6.895, 8.984, 19.101], [10.178, 4.76, 22.96], [6.486, 4.642, 13.334], [4.939, 6.162, 22.478], [10.185, 0.883, 24.437], [1.429, 0.917, 22.479], [4.934, 7.421, 24.06], [6.658, 1.445, 15.111], [1.218, 5.435, 18.598], [10.188, 8.575, 24.49], [8.435, 8.89, 22.676], [4.937, 8.889, 22.671], [4.983, 9.533, 19.049], [8.365, 5.232, 18.505], [4.933, 2.174, 24.063], [3.713, 1.35, 18.436], [4.896, 5.819, 20.241], [10.747, 7.582, 17.372], [7.842, 4.779, 16.516], [6.511, 8.506, 14.902], [1.43, 2.174, 24.062], [2.046, 6.02, 16.167], [1.429, 3.641, 22.67], [1.431, 7.425, 24.056], [3.254, 10.296, 20.82], [8.701, 9.661, 13.512], [7.195, 2.79, 13.506], [6.689, 0.884, 24.434], [4.932, 3.636, 22.668], [3.181, 6.132, 24.422], [10.185, 10.012, 22.963], [8.428, 6.167, 22.479], [3.18, 4.755, 22.958], [8.429, 3.64, 22.672], [1.424, 6.165, 22.476], [6.824, 10.481, 20.637], [3.049, 4.781, 20.757], [8.725, 7.996, 19.625], [10.375, 9.076, 18.799], [1.575, 9.777, 18.014], [3.182, 8.572, 24.488], [9.834, 10.044, 15.933], [4.84, 0.845, 20.231], [4.656, 2.775, 20.188], [6.683, 6.132, 24.436], [10.139, 5.237, 20.64], [6.682, 8.574, 24.493], [3.004, 8.969, 19.26], [6.688, 10.007, 22.966], [8.44, 0.916, 22.481], [10.086, 3.851, 18.768], [8.21, 6.137, 20.268], [6.681, 4.759, 22.962], [3.418, 9.504, 13.769], [10.18, 3.326, 24.49], [3.182, 0.883, 24.43], [8.434, 7.422, 24.064], [3.181, 3.324, 24.488], [6.336, 7.214, 19.781], [6.382, 1.045, 17.792], [1.434, 8.892, 22.666], [10.179, 6.133, 24.432], [3.185, 10.008, 22.963], [8.387, 6.693, 15.612], [6.041, 3.878, 16.143], [7.22, 8.722, 13.344], [4.263, 5.274, 16.072], [0.467, 7.414, 14.495], [9.97, 10.577, 14.352], [8.071, 1.007, 16.664], [10.019, 5.753, 14.068], [4.504, 1.465, 16.44], [1.168, 0.226, 13.913], [3.9, 8.322, 11.871], [6.076, 9.452, 12.475], [1.212, 4.738, 13.276], [10.16, 10.195, 20.733], [3.9, 10.026, 16.348], [5.076, 6.833, 12.728], [2.527, 8.393, 15.911], [4.05, 7.25, 15.24], [3.302, 1.537, 14.71], [8.776, 10.532, 18.567], [6.251, 6.393, 16.711], [1.256, 2.871, 18.984], [7.412, 8.81, 17.166], [3.445, 7.266, 20.344], [3.426, 3.35, 16.839], [3.679, 4.819, 14.03], [1.132, 8.093, 19.977], [9.226, 1.543, 14.578]]}, "run_times": ["melt and quench of 2 cells with the learned potential PET-MAD, 64 runs (172 atoms): 1,989 to 6,439 s each on 4 vCPUs (AMD EPYC, Intel Xeon).", "r²SCAN relaxation, 128 runs (172 atoms): 423 to 2,079 s each on 16 vCPUs (AMD EPYC, Intel Xeon).", "HSE06 single point, 4 runs (172 atoms): 623 to 1,666 s each on 16 vCPUs (AMD EPYC, Intel Xeon)."]}